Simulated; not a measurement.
{"property": "XPS core-level shifts at a defect", "host": "rutile GeO₂", "formula": "GeO2", "space_group": "P4_2/mnm", "defect": "F on a site of O next to N on a site of O", "symbol": "F_O–N_O(0)", "charge": 0, "series": ["Core-level shifts of F in rutile GeO₂", "Core-level shifts of N in rutile GeO₂", "Core-level shifts of the host's atoms around a guest on a site of O next to N on a site of O in rutile GeO₂"], "method": "Every value is calculated by DFT, and not measured, in the plane-wave PAW program VASP 6.6.1. The cell has 144 sites, on a lattice from r²SCAN in our DFT code, with one mean-value k-point, a cutoff of 410 eV, a finer grid for the density than usual and the PAW files F, Ge_d_GW, N and O. The start is the lowest state of this charge in an earlier search of many sites, shapes and spins, in r²SCAN and HSE06. Its relaxation is in the meta-GGA r²SCAN, as a closed shell. That state's bonds, charges and core levels are used to choose at most three atoms, within 5.5 Å of the defect. On that structure, r²SCAN, the screened hybrid HSE06 and the GGA PBEsol give each one's binding energy as the difference of two total energies (ΔSCF), without and with a whole core hole. Its electron leaves the cell, the valence electrons relax, and the atoms and the other core electrons are held. The hole has no spin, and there is no spin–orbit coupling. Such an energy holds a constant of the PAW file, so only its shift is given, from a reference in the same supercell. Our own code aligns each cell with the perfect one by its far atoms' core levels, and takes out the potential of a charged defect's images, as Kumagai and Oba's point charges (Phys. Rev. B 89, 195205) in the crystal's calculated static permittivity. Bader charges are from critic2, with the smooth valence density summed in the whole density's basins, so they can differ from all-electron ones. The warm-ups start from neutral atoms' density, which in a charged cell draws a harmless warning from VASP's mixer (BRMIX).", "definitions": "A positive shift is to a higher binding energy. It's that between two peaks of one sample, with one Fermi level, in the limit of few defects. A defect that moves the Fermi level also moves all the peaks together, which isn't counted. A charged defect's own potential is counted, with no screening by free carriers or by a nearby defect of the other sign. The initial-state part is from the Kohn–Sham core level in the ground state, and the screening part is the rest, which is negative where the electrons screen the hole better than at the reference. The final state is the one that an SCF with a closed shell reached, and there are no satellites, widths or intensities. Few atoms lie beside a dilute defect, so a shift doesn't show that its peak could be seen. A small v is a vacancy.", "lab_check": "This method missed its lab check, whose mark was a mean miss of 25%. On 36 shifts of a host's atom with one or two known bonds changed, r²SCAN's mean miss was 0.63 eV, or 56% of the measured shifts' mean size (59% in HSE06 and 52% in PBEsol). Of the 34 that were measured at 0.3 eV or more, it gave 33 the right sign and 1 almost no shift, but it gave the smaller shift of Si–H in silicon the wrong sign. All are lines of O, C, Si, Ge or As, so no metal's line was checked, and none was measured at a lone defect in a bulk crystal. They are of the same bond at a surface, at an interface or in a film, where its strain, screening and charge differ. Our shift was too large in 13 of the 14 where our defect was charged (mostly O–H), and too small in 15 of the 22 where it was neutral. On 6 shifts between two forms of a guest, mostly in heavily doped or implanted samples, r²SCAN's mean miss was 2.55 eV (89%), with every sign right. Most of that miss is from two shifts in SiO₂ between forms of opposite charge, which it made about 2.5 times too large.", "known_error": "In our tests in r²SCAN, a cell about twice as large moved 35 shifts at 16 charged defects by a mean 0.02 eV (1.5% of their mean size) and at most 0.08, and 12 shifts at 6 neutral ones by a mean 0.04 eV (6%) and at most 0.15, at a deep defect in silicon. A cutoff of 600 eV with harder PAW files for the light elements moved 20 shifts by a mean 0.01 eV (0.7%). Like atoms' core levels in the perfect cells differ by up to 0.04 eV, and mostly by under 0.01, so a shift of under 0.1 eV means little. Searching 61 defects again, with three times the random moves, found a lower state at 7 of their 183 stable charges (4%).", "lines": [{"line": "F 1s", "atom": "F1", "which": "the defect's own F", "neighbours_in_r²SCAN": "3 Ge at 1.97 to 2.08 Å and 1 N at 2.49 Å", "Bader_charge_in_r²SCAN_e": -0.78, "against": "the line of F_O(+1) in the same crystal", "shift_eV": {"r²SCAN": -0.74, "HSE06": -0.76, "PBEsol": -0.71}, "agreement_between_methods": "The three methods agree on the sign. They span 0.05 eV, or 7% of their mean size.", "parts_in_r²SCAN_eV": {"initial_state": -0.74, "screening": 0.0}, "alignment_and_images_included_in_r²SCAN_eV": -0.27, "reference_sites_in_r²SCAN": [{"neighbours": "3 Ge at 2.01 to 2.07 Å and 1 O at 2.40 Å", "Bader_charge_e": -0.77}]}, {"line": "N 1s", "atom": "N2", "which": "the defect's own N", "neighbours_in_r²SCAN": "3 Ge at 1.81 to 1.85 Å", "Bader_charge_in_r²SCAN_e": -1.58, "against": "the line of N_O(-1) in the same crystal", "shift_eV": {"r²SCAN": 0.78, "HSE06": 0.79, "PBEsol": 0.75}, "agreement_between_methods": "The three methods agree on the sign. They span 0.04 eV, or 5% of their mean size.", "parts_in_r²SCAN_eV": {"initial_state": 0.77, "screening": 0.01}, "alignment_and_images_included_in_r²SCAN_eV": 0.27, "reference_sites_in_r²SCAN": [{"neighbours": "3 Ge at 1.82 Å", "Bader_charge_e": -1.61}]}, {"line": "Ge 2p", "atom": "Ge3", "which": "the Ge whose bonds the defect changes most, or one of several such, which is on or near a site of its own, 1.8 Å from the nearest part of the defect", "neighbours_in_r²SCAN": "1 N at 1.81 Å, 4 O at 1.82 to 1.92 Å and 1 F at 2.08 Å", "Bader_charge_in_r²SCAN_e": 2.5, "against": "the line of Ge in the perfect crystal", "shift_eV": {"r²SCAN": -0.18, "HSE06": -0.18, "PBEsol": -0.16}, "agreement_between_methods": "The three methods agree on the sign. They span 0.02 eV, or 12% of their mean size.", "parts_in_r²SCAN_eV": {"initial_state": -0.09, "screening": -0.09}, "alignment_and_images_included_in_r²SCAN_eV": 0.0, "reference_sites_in_r²SCAN": [{"neighbours": "6 O at 1.88 to 1.91 Å", "Bader_charge_e": 2.58}]}], "structure_in_r²SCAN": {"shape": "One F lies on a 3-fold site of O, with 3 Ge at 1.97 to 2.08 Å and 1 N at 2.49 Å. One N lies on a 3-fold site of O, with 3 Ge at 1.81 to 1.85 Å. Those two atoms are 2.49 Å apart.", "largest_force_eV_per_Å": 0.02, "triplet_above_the_closed_shell_at_this_structure_and_k_point_eV": 2.79, "nearest_and_most_shifted_atoms": {"columns": "atom, x, y and z (Å from the defect's middle), Bader charge (e), and initial-state shift (eV; F 1s, Ge 2p, N 1s and O 1s) from its own site in the perfect crystal, or for one of the defect's own atoms from its reference", "rows": ["F1 0.880 -0.880 0.000 -0.78 -0.74", "N2 -0.880 0.880 0.000 -1.58 +0.77", "Ge3 -0.154 0.154 -1.485 +2.50 -0.09", "Ge4 -0.154 0.154 1.485 +2.50 -0.08", "Ge5 -2.190 2.190 0.000 +2.52 -0.38", "Ge6 2.272 -2.272 0.000 +2.60 +0.28", "O7 3.016 -1.312 1.417 -1.29 +0.14", "O8 3.016 -1.312 -1.416 -1.29 +0.14", "O9 1.312 -3.016 1.417 -1.29 +0.14", "O10 1.311 -3.016 -1.416 -1.29 +0.14", "O11 -1.375 -1.331 -1.448 -1.29 -0.05", "O12 -1.375 -1.331 1.448 -1.29 -0.05", "O13 1.331 1.376 1.448 -1.29 -0.05", "O14 1.331 1.375 -1.448 -1.29 -0.05", "O15 -3.127 1.407 1.463 -1.30 -0.16", "O16 -1.407 3.127 1.463 -1.30 -0.16", "O17 -1.407 3.127 -1.463 -1.30 -0.16", "O18 -3.128 1.407 -1.463 -1.30 -0.16", "O19 3.556 -3.556 0.000 -1.30 +0.29"]}, "references": {"F_O(+1)": "One F lies on a 3-fold site of O, with 3 Ge at 2.01 to 2.07 Å and 1 O at 2.40 Å.", "N_O(-1)": "One N lies on a 3-fold site of O, with 3 Ge at 1.82 Å."}, "primitive_cell_Å": ["0.0000 0.0000 2.8701", "4.4116 0.0000 0.0000", "0.0000 4.4116 0.0000"], "supercell_matrix": [[3, 0, 2], [-3, 2, 0], [-3, 0, 2]], "nearest_image_Å": 12.3}, "run_times": ["r²SCAN relaxation in VASP, with core levels and a triplet's single point, 3 runs (144 atoms): 639 to 1,053 s each on 16 vCPUs (AMD EPYC, Intel Xeon).", "r²SCAN relaxation of the perfect cell in VASP, with core levels (144 atoms): 446 s on 16 vCPUs (AMD EPYC).", "r²SCAN single point in VASP, and its Bader charges in critic2, 4 runs (144 atoms): 294 to 471 s each on 16 vCPUs (AMD EPYC, Intel Xeon).", "r²SCAN single points without a core hole and with each, in VASP, from a semilocal warm-up, 5 runs (144 atoms): 334 to 1,078 s each on 16 vCPUs (AMD EPYC, Intel Xeon).", "HSE06 single point without a core hole, in VASP, from a semilocal warm-up, 4 runs (144 atoms): 1,182 to 1,718 s each on 16 vCPUs (AMD EPYC, Intel Xeon).", "HSE06 single point with a core hole, in VASP, from a semilocal warm-up, 7 runs (144 atoms): 765 to 1,835 s each on 16 vCPUs (AMD EPYC, Intel Xeon).", "PBEsol single points without a core hole and with each, in VASP, from a semilocal warm-up, 5 runs (144 atoms): 226 to 593 s each on 16 vCPUs (AMD EPYC, Intel Xeon).", "PBEsol single point without a core hole, in VASP, from a semilocal warm-up (144 atoms): 263 s on 16 vCPUs (AMD EPYC)."]}